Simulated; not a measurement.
{"formula": "Pd2CuIn4", "space_group": "R-3m", "property": "relaxed structure and formation energy", "method": {"name": "r²SCAN", "program": "dft", "known_error": "On alloys and other crystals with few anions or none in our tests, it missed measured formation enthalpies by 0.05 eV per atom and volumes by 1.5% on average. Its competing phases and elements may have used any of our builds. Put on one zero, their energies agreed within 0.13 meV per atom in nine of ten, but about one magnetic run in fifty ended in another state."}, "notes": ["A learned potential took the relaxation's first steps, and DFT finished it. No distortion of lower symmetry was looked for, except any that an order of spins or orbitals brings, so the crystal may be unstable against one.", "The hull is built from a list of measured and predicted phases of these elements, in the same method. Most of those were relaxed by a learned potential and then loosely by DFT, which in a few left the potential's cell as it was.", "In our tests the cohesive energies of 22 transition metals missed by 0.4 eV per atom on average, and a compound carries its elements' errors in proportion.", "The states at the Fermi level are averaged over about 0.1 eV.", "A label such as In1 counts that element's sites, in the structure's order.", "The formation energy is relative to fcc Pd (ferromagnetic in r²SCAN, unlike the real metal; the moments lower that metal by about 10 meV per Pd atom), fcc Cu and tetragonal In.", "Our list of phases has no other structure of this formula, so none was compared."], "structure": {"cell": {"a": 4.284, "c": 27.319}, "sites": [["Pd", "6c", 0, 0, 0.0942], ["Cu", "3a", 0, 0, 0], ["In", "6c", 0, 0, 0.1996], ["In", "6c", 0, 0, 0.3794]], "relaxed_in": "r²SCAN", "before_relaxation": {"source": "a calculated one from the Alexandria database", "space_group": "R-3m", "cell": {"a": 4.338, "c": 27.744}, "sites": [["Pd", "6c", 0, 0, 0.0941], ["Cu", "3a", 0, 0, 0], ["In", "6c", 0, 0, 0.1996], ["In", "6c", 0, 0, 0.3798]]}}, "values": {"formation_energy_eV_per_atom": -0.309, "energy_above_hull_meV_per_atom": 111, "cohesive_energy_eV_per_atom": 3.41, "band_gap_eV": 0.0, "states_at_fermi_level_per_eV_per_atom": 0.4, "unenhanced_sommerfeld_coefficient_mJ_per_K2_per_mol_of_atoms": 0.95, "density_g_per_cm3": 8.44, "volume_Å3_per_atom": 20.68, "magnetic_order": "none", "dimensions_of_bonding": 3, "is_polar": false, "nearest_neighbours_Å": {"Pd–Cu": 2.57, "Pd–In": 2.7, "Cu–In": 2.77}, "neighbours": {"Pd": "1 Cu at 2.57 Å and 7 In (3 at 2.70, 3 at 2.80 and 1 at 2.88 Å)", "Cu": "2 Pd at 2.57 Å and 6 In at 2.77 Å", "In1": "4 Pd (3 at 2.70 and 1 at 2.88 Å) and 6 In (3 at 3.06 and 3 at 3.44 Å)", "In2": "3 Cu at 2.77 Å, 3 Pd at 2.80 Å and 6 In (3 at 3.44 and 3 at 3.53 Å)"}, "lowest_mixture_of_other_formulas": [{"formula": "Pd3In7", "space_group": "Im-3m", "share_of_atoms": 0.571, "formation_energy_eV_per_atom": -0.458, "structure_is_from": "the Materials Project"}, {"formula": "Pd2In3", "space_group": "P-3m1", "share_of_atoms": 0.286, "formation_energy_eV_per_atom": -0.556, "structure_is_from": "the Materials Project"}, {"formula": "Cu", "share_of_atoms": 0.143}], "energy_above_that_mixture_meV_per_atom": 111}, "notes_on_the_results": {"notes": ["No lower state came from starting with parallel or opposed spins."]}, "run_times": {"relaxation_and_ground_state": ["The learned potential PET-MAD, first guess at the structure, which DFT may not use (7 atoms): 13 s on 4 vCPUs (AMD EPYC).", "r²SCAN single point, 9 runs: from 5 s (7 atoms, 256 k-points, light settings) to 32 s (14 atoms, 128 k-points, spin-polarised, light settings) on 4 vCPUs (Intel Xeon), summing to 2.5 min.", "r²SCAN single point, 2 runs (14 atoms, 128 k-points, spin-polarised, light settings): 15 to 19 s each on 16 vCPUs (Intel Xeon).", "r²SCAN relaxation (7 atoms, 338 k-points, 6 steps): 41 s on 4 vCPUs (Intel Xeon).", "r²SCAN relaxation (7 atoms, 722 k-points, 5 steps): 8 s on 16 vCPUs (Intel Xeon).", "r²SCAN single point with band energies (7 atoms, 392 k-points, bands at 156 k-points): 37 s on 4 vCPUs (Intel Xeon).", "Together these used 27 vCPU-minutes."]}}